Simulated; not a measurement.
{"formula": "CePO4", "space_group": "P2_1/c", "property": "the elastic constants, and the bulk, shear and Young's moduli", "method": {"name": "small strains, starting from the crystal as relaxed in rev-vdW-DF2", "program": "VASP 6.6.1", "run_in": "rev-vdW-DF2", "as_run": ["VASP strained the relaxed crystal, in rev-vdW-DF2."], "in_general": "The cell is strained slightly along each independent direction, its atoms are relaxed, and the elastic constants are read from the stresses, in the ground state's own method and magnetic order. The moduli are Hill's means for a dense polycrystal at 0 K. They say how a perfect crystal gives at first, and nothing of when it yields or breaks. Our DFT code, VASP or ABINIT gives the forces and stresses, and our own scripts fit the constants to them. Outside our DFT code they also relax the atoms, and they correct VASP's stress for its cutoff."}, "notes": ["VASP strained the relaxed crystal, in rev-vdW-DF2."], "values": {"bulk_modulus_in_GPa": null, "shear_modulus_in_GPa": null, "Young's_modulus_in_GPa": null}, "structure": {"cell": {"a": 6.48, "b": 7.037, "c": 8.223, "beta": 126.36}, "sites": [["Ce", "4e", 0.1822, 0.1587, 0.2837], ["P", "4e", 0.3085, 0.6634, 0.1953], ["O", "4e", 0.116, 0.6672, 0.6172], ["O", "4e", 0.193, 0.5059, 0.2506], ["O", "4e", 0.3328, 0.6062, 0.025], ["O", "4e", 0.4141, 0.2139, 0.1266]], "relaxed_in": "rev-vdW-DF2", "starting_structure": "a measured one from the Crystallography Open Database"}, "notes_on_the_results": {"notes": ["Stiffness: no result. A strained cell's calculation didn't finish."]}, "run_times": {"this_calculation": ["The learned potential PET-OMat, finite-difference Hessian to precondition DFT's relaxation, 5 runs (24 atoms): 13 to 15 s each on 4 vCPUs (AMD EPYC), summing to 70 s.", "VASP, rev-vdW-DF2 relaxation in a fixed cell for the elastic constants, 4 runs (24 atoms, 448 k-points, spin-polarised, 3 steps): 80 min to 2.1 h each on 32 vCPUs (AMD EPYC), summing to 7.0 h.", "VASP, rev-vdW-DF2 relaxation in a fixed cell for the elastic constants, unfinished (24 atoms, 448 k-points, spin-polarised): 5.0 h on 32 vCPUs (AMD EPYC).", "Together these used 383 vCPU-hours."]}}